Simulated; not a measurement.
{"formula": "Sn3SeS3", "space_group": "Cmcm", "property": "plasma frequency and Fermi velocity", "method": {"name": "r²SCAN+rVV10", "program": "The DFT code and BoltzTraP2 26.3.1", "known_error": "In our tests on 28 metals, its plasma frequencies missed the measured ones by 13% in the median and were mostly too high, most of all in the magnets Fe and FeSn, at 1.7 and 2.6 times the measured."}, "notes": ["BoltzTraP2 interpolated the bands from 258 irreducible k-points. The sums over the Fermi surface are at 300 K, without spin–orbit coupling. The plasma frequency is Drude's, unscreened. All electrons are taken to have one mean free path λ, which isn't calculated. Correlations that make electrons heavier are left out."], "structure": {"cell": {"a": 11.273, "b": 11.175, "c": 5.52}, "sites": [["Sn", "4c", 0, 0.1339, 0.25], ["Sn", "8g", 0.2456, 0.3763, 0.25], ["Se", "4c", 0, 0.3726, 0.25], ["S", "4c", 0, 0.8826, 0.25], ["S", "8g", 0.2382, 0.1243, 0.25]], "relaxed_in": "r²SCAN+rVV10", "starting_structure": "a calculated one from the Alexandria database"}, "values": {"plasma_frequency_eV": 3.22, "rms_fermi_velocity_1e5_m_per_s": 5.13, "resistivity_times_mean_free_path_1e-16_ohm_m2": 26.5, "lowest_plasma_frequency_eV": 2.37, "highest_plasma_frequency_eV": 4.0, "resistivity_times_mean_free_path_along_best_axis_1e-16_ohm_m2": 17.6, "resistivity_times_mean_free_path_along_worst_axis_1e-16_ohm_m2": 46.4}, "ground_state": {"method": "r²SCAN+rVV10", "program": "dft", "energy_above_hull_meV_per_atom": 127, "magnetic_order": "none"}, "notes_on_the_results": {"notes": ["The plasma frequency is 4.00 eV along c, 3.09 along a and 2.37 along b, with a root mean square of 3.22. On their own k-mesh, these sums have 0.38 states per eV and atom at the Fermi level.", "The resistivity times λ is 17.6 × 10⁻¹⁶ Ω m² along c, 29.0 along a and 46.4 along b, with a harmonic mean of 26.5."]}, "run_times": {"this_property": ["r²SCAN+rVV10 single point with band energies, 5 runs (14 atoms, 128 k-points): from 10 s (bands at 47 k-points) to 31 s (bands at 320 k-points) on 16 vCPUs (Intel Xeon), summing to 1.9 min.", "BoltzTraP2, band interpolation and Boltzmann transport, 3 runs (14 atoms, 6 bands): from 3 s (47 irreducible k-points) to 3 s (258 irreducible k-points) on 4 vCPUs (AMD EPYC), summing to 9 s.", "Together these used 32 vCPU-minutes."]}}